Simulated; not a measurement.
{"formula": "TiPtP", "space_group": "P-62m", "property": "magnetic ground state among collinear orders", "method": {"name": "r²SCAN", "program": "dft", "known_error": "On metals with no moment on V to Ni or in an f shell in our tests, it told rightly whether a magnet has a net moment or is an antiferromagnet in 4 of 7, gave moments to 7 of 18 that have no magnetic order, and made weak magnets' moments several times too large. Its competing phases and elements may have used any of our builds. Put on one zero, their energies agreed within 0.13 meV per atom in nine of ten, but about one magnetic run in fifty ended in another state."}, "notes": ["The moments are spins alone, and a site's is that within a sphere whose radius is about 0.4 of its atom's shortest bond.", "The values with spin–orbit coupling rest on a further run, with no atom moved and the spins started along c. All the others leave it out."], "caution": "Some of these results are doubtful; see the notes after them.", "values": {"magnetic_order": "ferromagnetic", "kind_of_order_is_decided_in_this_method": false, "net_moment_μB_per_formula_unit": 0.19, "magnetisation_T": 0.05, "site_moments_μB": {"Ti": 0.14}, "spin_polarisation_at_fermi_level_percent": -31, "with_spin_orbit": {"sizes_of_spin_moments_μB": {"Ti": 0.17}, "net_spin_moment_μB_per_formula_unit": 0.23}, "without_it_on_the_same_k_points": {"sizes_of_spin_moments_μB": {"Ti": 0.18}, "net_spin_moment_μB_per_formula_unit": 0.24}, "list_of_orders": [{"order": "parallel spins", "energy_meV_per_magnetic_atom": 0}, {"order": "no moments", "energy_meV_per_magnetic_atom": 1.1}]}, "structure": {"cell": {"a": 6.312, "c": 3.795}, "sites": [["Ti", "3f", 0.3967, 0, 0], ["Pt", "3g", 0.7275, 0, 0.5], ["P", "1a", 0, 0, 0], ["P", "2d", "1/3", "2/3", 0.5]], "relaxed_in": "r²SCAN", "starting_structure": "a calculated one from the Alexandria database"}, "ground_state": {"method": "r²SCAN", "program": "dft", "energy_above_hull_meV_per_atom": 82}, "notes_on_the_results": {"notes": ["By their coarse meshes of k-points, the list's energies can be several meV off.", "The polarisation is averaged over about 0.1 eV, and is negative since it favours the minority spin.", "The magnetic order is undecided, since the lowest states are too close to rank with confidence. The values are for one of them. DFT often gives a metal weak moments that the real one lacks, so this one's may not be real.", "This is the lowest state found from seven collinear starts. The list's distances and energies, per Ti, are from rougher runs with fewer k-points, on the structure relaxed from parallel spins. With the full k-points, and relaxed only where that promised a gain, the best other state lies 0.7 meV per Ti higher."]}}